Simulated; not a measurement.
{"formula": "BiSc2MoO8", "space_group": "Cmmm", "property": "lattice thermal conductivity", "of": {"temperature_K": 300}, "method": {"name": "harmonic phonons by finite displacements in r²SCAN", "program": "Our DFT code for the forces and phonopy 4.13 for the interpolation, with our own scripts for the force constants and sums", "known_error": "In our tests of r²SCAN, 11 of 136 crystals with a measured structure had an imaginary mode, and in 7 crystals whose lowest mode was at 20i to 73i cm⁻¹, VASP's lay within 9 cm⁻¹ of it."}, "notes": ["The electrons are smeared by 0.15 eV, which weakens any anomaly that comes from the Fermi surface.", "In a metal an imaginary mode can depend on the functional: in our test on a compound without moments, one of about 70i cm⁻¹ in r²SCAN was a real 75 in PBEsol.", "The k-points can move a metal's low modes far: in our tests a denser mesh raised one by half in one metal, and made a large imaginary one real in another.", "Wavevectors q are in the reciprocal axes of the conventional cell.", "The vibrations are calculated without spin–orbit coupling, which can shift them with such heavy atoms."], "caution": "Some of these results are doubtful; see the notes after them.", "values": {"conductivity_W_per_m_K": null}, "structure": {"cell": {"a": 6.711, "b": 6.867, "c": 6.477}, "sites": [["Bi", "2a", 0, 0, 0], ["Sc", "4l", 0, 0.5, 0.256], ["Mo", "2d", 0, 0, 0.5], ["O", "4g", 0.3158, 0, 0], ["O", "4h", 0.286, 0, 0.5], ["O", "8n", 0, 0.1909, 0.2804]], "relaxed_in": "r²SCAN", "starting_structure": "a calculated one from the Alexandria database"}, "ground_state": {"method": "r²SCAN", "program": "our DFT code", "energy_above_hull_meV_per_atom": 103, "magnetic_order": "none"}, "notes_on_the_results": {"notes": ["No conductivity was calculated, since the Boltzmann equation needs every phonon to be real.", "The imaginary modes weren't calculated again with more k-points, although too few can make one where the bands are steep.", "There are imaginary modes at 3 of the 6 wavevectors that were calculated. The lowest calculated mode is 498i cm⁻¹ at q = (1/2, 1/2, 1/2). It has 90% of its kinetic energy on O. O moves furthest. So the crystal, as calculated, would distort at 0 K."]}, "run_times": {"this_property": ["Our DFT code, r²SCAN single point (12 atoms, 512 k-points): 20 s on 4 vCPUs (AMD EPYC).", "Our DFT code, r²SCAN single point, 54 runs: from 21 s (12 atoms, 512 k-points) to 75 s (24 atoms, 256 k-points) on 16 vCPUs, summing to 37 min.", "phonopy, phonon spectrum and thermal properties from given force constants (12 atoms): 2 s on 4 vCPUs (Intel Xeon).", "phonopy, phonon density of states from given force constants (12 atoms): 1 s on 4 vCPUs (Intel Xeon).", "Together these used 9.8 vCPU-hours."]}}